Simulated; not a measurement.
{"formula": "Sc7C5", "space_group": "C2/m", "property": "Bader charges", "method": {"name": "r²SCAN, with Bader's analysis of the density", "program": "our DFT code", "known_error": "In our tests on over 100 crystals, our DFT code's and VASP's mean charges of an element differed by 0.01 e in the median, and by about 0.3 e at most, in perchlorates, where our DFT code's match a calculation with all the electrons."}, "notes": ["Sites are numbered by element in the order of the structure's list, and are given only where an element's atoms differ by 0.05 e or more.", "A Bader charge is not an oxidation state: in a salt it's usually smaller, and in an alloy it also counts how the atoms share the space.", "Our own script averages the atoms' charges, and gives any maximum of the density on a bond between two like atoms of a non-metal or metalloid to those atoms.", "Electrons between the atoms, as in an electride, count as an atom's unless the density has a maximum there."], "structure": {"cell": {"a": 10.917, "b": 3.316, "c": 9.795, "beta": 106.17}, "sites": [["Sc", "2a", 0, 0, 0], ["Sc", "4i", 0.1511, 0, 0.5542], ["Sc", "4i", 0.2347, 0, 0.8642], ["Sc", "4i", 0.4541, 0, 0.714], ["C", "2d", 0, 0.5, 0.5], ["C", "4i", 0.1913, 0, 0.309], ["C", "4i", 0.3849, 0, 0.0746]], "relaxed_in": "r²SCAN", "starting_structure": "a calculated one from the Alexandria database"}, "values": {"mean_charges_e": {"Sc": 1.64, "C": -2.29}, "charges_of_unlike_sites_e": {"Sc1": 1.69, "Sc2": 1.63, "Sc3": 1.64, "Sc4": 1.62, "C1": -2.34, "C2": -2.3, "C3": -2.26}, "mean_basin_volumes_Å3": {"Sc": 10.6, "C": 19.2}}, "ground_state": {"method": "r²SCAN", "program": "our DFT code", "energy_above_hull_meV_per_atom": 83, "magnetic_order": "none"}, "run_times": {"this_property": ["Our DFT code, r²SCAN single point with Bader charges (12 atoms, 576 k-points): 13 s on 16 vCPUs (AMD EPYC)."]}}